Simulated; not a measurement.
{"formula": "ZrRh2Pt", "space_group": "P4/mmm", "property": "plasma frequency and Fermi velocity", "method": {"name": "r²SCAN", "program": "The DFT code and BoltzTraP2 26.3.1", "known_error": "In our tests on 28 metals, its plasma frequencies missed the measured ones by 13% in the median and were mostly too high, most of all in the magnets Fe and FeSn, at 1.7 and 2.6 times the measured."}, "notes": ["BoltzTraP2 interpolated the bands from 294 irreducible k-points. The sums over the Fermi surface are at 300 K, without spin–orbit coupling. The plasma frequency is Drude's, unscreened. All electrons are taken to have one mean free path λ, which isn't calculated. Correlations that make electrons heavier are left out."], "values": {"plasma_frequency_eV": 5.64, "rms_fermi_velocity_1e5_m_per_s": 5.59, "resistivity_times_mean_free_path_1e-16_ohm_m2": 9.03, "lowest_plasma_frequency_eV": 5.58, "highest_plasma_frequency_eV": 5.67, "resistivity_times_mean_free_path_along_best_axis_1e-16_ohm_m2": 8.83, "resistivity_times_mean_free_path_along_worst_axis_1e-16_ohm_m2": 9.45}, "structure": {"cell": {"a": 3.986, "c": 3.896}, "sites": [["Zr", "1a", 0, 0, 0], ["Rh", "2e", 0, 0.5, 0.5], ["Pt", "1c", 0.5, 0.5, 0]], "relaxed_in": "r²SCAN", "starting_structure": "a calculated one from the Alexandria database"}, "ground_state": {"method": "r²SCAN", "program": "dft", "energy_above_hull_meV_per_atom": 0, "magnetic_order": "none"}, "notes_on_the_results": {"notes": ["The plasma frequency is 5.67 eV in the ab plane and 5.58 along c, with a root mean square of 5.64. On their own k-mesh, these sums have 0.60 states per eV and atom at the Fermi level.", "The resistivity times λ is 8.83 × 10⁻¹⁶ Ω m² in the ab plane and 9.45 along c, with a harmonic mean of 9.03."]}, "run_times": {"this_property": ["r²SCAN single point with band energies, 3 runs (4 atoms, 686 k-points): from 7 s (bands at 120 k-points) to 15 s (bands at 320 k-points) on 4 vCPUs (AMD EPYC), summing to 35 s.", "BoltzTraP2, band interpolation and Boltzmann transport, 2 runs (4 atoms, 5 bands): 11 s (120 irreducible k-points) and 12 s (294 irreducible k-points) on 4 vCPUs (AMD EPYC).", "Together these used 3.9 vCPU-minutes."]}}